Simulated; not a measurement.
{"formula": "ScNbO4", "space_group": "Pnc2", "property": "orbital make-up of the electronic states", "method": {"name": "r²SCAN, with Löwdin's projections of the states", "program": "our DFT code", "known_error": "In our tests on 61 crystals, our DFT code and VASP agreed within 0.05 eV on a centre and 1 point on a share nine times in ten, but another choice of orbitals often changes a share by 10 to 60% of itself, and typically moves a centre by 0.1 eV, or by 0.3 for an early metal's d and 0.7 for a metal's p."}, "notes": ["Our DFT code projects the states on free atoms' orbitals, made orthogonal by Löwdin's method, and our own script averages over energy, so counts and shares are approximate.", "A shell's centre is the mean energy of the middle 80% of its filled states, over all its element's atoms, and its marks are the means around their 10% and 90% points. Its count includes its share of the bonds, so a formally empty shell has one too.", "What a shell has below the lowest energy that is counted, as in the 2s bands of N, O and F, is left out, so its count can be short.", "Energies are from the valence-band top, and states are counted down to −12 eV. A shell may have gaps between its marks, so its centre is a mean and needn't be a level. Weight in a distant band can pull a mark far out, and the centre too.", "The shares of the highest filled and the lowest empty state are means over any states that are degenerate with them. Those within 0.3 eV can differ, since a flatter band nearby can outweigh that state.", "The rest of the states lies in shells that aren't named, such as most elements' outer s, or in no orbital, as between the atoms. Most metals' empty p shells aren't projected on, so their neighbours' counts and shares take in part of that weight.", "The d shell of Sc is wide enough to take in part of the neighbours' states, so its weight in the filled states can be too high.", "The remaining notes are on the crystal's structure and ground state.", "In a wide-gap oxide of Ti, V, Nb, Ta, Mo or W, the gap in r²SCAN is typically 0 to 15% below the measured edge of absorption, by our tests."], "values": {"filled_shells": {"Sc 3d": {"electrons_per_atom": 1.1, "centre_eV": -2.57, "lower_mark_eV": -4.2, "upper_mark_eV": -0.9}, "Nb 4d": {"electrons_per_atom": 2.5, "centre_eV": -3.55, "lower_mark_eV": -4.7, "upper_mark_eV": -1.6}, "O 2p": {"electrons_per_atom": 4.9, "centre_eV": -2.11, "lower_mark_eV": -4.2, "upper_mark_eV": -0.4}}, "shares_within_0.3_eV_of_the_valence_band_top_percent": {"O 2p": 95, "Sc 3d": 2, "Nb 4d": 2, "the rest": 2}, "shares_within_0.3_eV_of_the_conduction_band_bottom_percent": {"Nb 4d": 72, "O 2p": 14, "Sc 3d": 10, "the rest": 4}, "shares_of_the_highest_filled_state_percent": {"O 2p": 97, "Sc 3d": 1, "the rest": 1}, "shares_of_the_lowest_empty_state_percent": {"Nb 4d": 73, "Sc 3d": 13, "O 2p": 13, "the rest": 1}}, "structure": {"cell": {"a": 5.104, "b": 4.813, "c": 5.705}, "sites": [["Sc", "2a", 0, 0, 0], ["Nb", "2b", 0.5, 0, 0.3667], ["O", "4c", 0.189, 0.2115, 0.2853], ["O", "4c", 0.337, 0.7397, 0.5658]], "relaxed_in": "r²SCAN", "starting_structure": "a calculated one from the Alexandria database"}, "ground_state": {"method": "r²SCAN", "program": "our DFT code", "energy_above_hull_meV_per_atom": 14, "magnetic_order": "none"}, "notes_on_the_results": {"notes": ["The remaining notes are on the crystal's structure and ground state.", "The crystal lies 14 meV per atom above another structure of this formula, one from the Materials Project in space group P2/c."]}, "run_times": {"this_property": ["Our DFT code, r²SCAN single point with density of states (12 atoms, 5×5×5 k-mesh, 1,320-point k-mesh for the density of states): 24 s on 16 vCPUs (AMD EPYC)."]}}